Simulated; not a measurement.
{"material": "amorphous Si₀.₆B₀.₄O₀.₇₂N₀.₇₂ on 4H-SiC", "family": "amorphous insulators on GaN and silicon carbide", "design": {"channel": "4H-SiC", "host": "Si", "guest": "B", "share": 0.4, "nitrogen": 0.5}, "what": "one periodic stack of amorphous Si₀.₆B₀.₄O₀.₇₂N₀.₇₂ and 4H-SiC(0001), with two interfaces", "formula": "B21C120H24N43O43Si152", "method": "Quenched from the melt with the learned potential PET-MAD, and partly relaxed in r²SCAN with the channel's inner planes held. The barriers use this stack's line-up, HSE06 edges for the channel, and dielectric-dependent PBE0 edges for the vibrating glass. The channel is two mirrored halves, whose backs are capped with hydrogen and face each other across a gap.", "check_against_measurements": {"summary": "Barriers for holes were compared with 18 photoemission values from three groups, mostly of simple oxides on GaN. A change of insulator within one group's values was 0.63 eV off, against 1.03 eV for predicting no change, but among the metal oxides alone it was hardly better than predicting no change. Barriers for electrons failed the same check (1.6 eV off, no better than no change), and oxynitrides, the interface's own dipole and the other properties are unchecked.", "properties": {"barrier for holes": {"bar": "missed, with an error in a change of 0.63 eV, where 0.5 was allowed and predicting no change gives 1.03", "least_change_taken_as_resolved": "0.65 eV"}}, "failed": {"barrier for electrons": "an error in a change of 1.63 eV, against a bar of 0.50 and 1.60 for predicting no change"}}, "known_limit": "Against 12 measured cases on GaN and SiC, ten of this method's conduction edges were within about 0.8 eV, as often high as low. MgO's was about 3 eV too low, and that of an oxide of Al and Ti 1.5 eV too high. So a change in the barrier for electrons between insulators was no better than predicting none.", "caveats": ["By our own rule, a cell is partly crystallised if its cations' strongest Bragg peak is over half a perfect crystal's. Glassy ones have 0.15 to 0.4 of it, and some lie between.", "The hybrid's gaps of these glasses can miss those of real films by about 2 eV either way. Silica's is 9.9 eV against a measured 8.9 (Afanas'ev and Stesmans, 2000), and MgO's barriers on GaN are 2.3 eV for holes and 0.1 for electrons, against a measured 1.2 and 2.8 (Supardan and colleagues, 2019)."], "against_photoemission": "This very pair wasn't compared. In the check's SiO₂ on 4H-SiC, the insulator's conduction edge over the channel's valence edge is 0.13 eV above one group's measured value, and the barrier for holes is 0.88 eV above one group's measured value. Nitrogen moves the valence edge, and this design may miss by another amount.", "quench_ps": 13.8, "partly_crystallised": false, "strongest_bragg_peak_of_the_cations": 0.162, "barriers_ev": {"electrons": 3.436, "holes": 0.161}, "r2scan_gap_at_one_k_point_ev": 0.039, "largest_force_left_ev_angstrom": 0.039, "structure_from_learned_potential": {"lattice_angstrom": [[9.228, 5.328, 0.0], [-9.228, 5.328, 0.0], [0.0, 0.0, 46.21]], "sites_fractional": [["Si", 0.0018, 0.5044, 0.5915], ["Si", 0.1677, 0.8363, 0.5925], ["Si", 0.0042, 0.0009, 0.5918], ["Si", 0.181, 0.3305, 0.5927], ["Si", 0.3244, 0.6568, 0.5942], ["Si", 0.342, 0.1631, 0.5924], ["Si", 0.5063, 0.5086, 0.5925], ["Si", 0.6659, 0.8317, 0.5926], ["Si", 0.5011, 0.9984, 0.5931], ["Si", 0.6719, 0.334, 0.5966], ["Si", 0.8357, 0.6683, 0.59], ["Si", 0.835, 0.1631, 0.5965], ["C", 0.1672, 0.6685, 0.5795], ["C", 0.3365, 0.9966, 0.5784], ["C", 0.1728, 0.1642, 0.5786], ["C", 0.336, 0.5004, 0.5783], ["C", 0.4957, 0.8279, 0.5806], ["C", 0.5063, 0.3368, 0.5816], ["C", 0.6709, 0.6698, 0.5785], ["C", 0.8351, 0.0005, 0.5804], ["C", 0.6712, 0.1673, 0.581], ["C", 0.8339, 0.498, 0.5795], ["C", 0.0022, 0.8346, 0.578], ["C", 0.0055, 0.3333, 0.5837], ["Si", 0.1673, 0.6676, 0.5383], ["Si", 0.3337, 0.999, 0.538], ["Si", 0.1682, 0.1664, 0.5381], ["Si", 0.3339, 0.5002, 0.5381], ["Si", 0.4985, 0.832, 0.539], ["Si", 0.5013, 0.3338, 0.5394], ["Si", 0.6671, 0.6674, 0.5379], ["Si", 0.8332, 0.0003, 0.5389], ["Si", 0.6676, 0.167, 0.5394], ["Si", 0.8329, 0.4988, 0.5383], ["Si", 0.0006, 0.834, 0.5377], ["Si", 0.0004, 0.3328, 0.5393], ["C", 0.1667, 0.5, 0.525], ["C", 0.3333, 0.8333, 0.525], ["C", 0.1667, 1.0, 0.525], ["C", 0.3333, 0.3333, 0.525], ["C", 0.5, 0.6667, 0.525], ["C", 0.5, 0.1667, 0.525], ["C", 0.6667, 0.5, 0.525], ["C", 0.8333, 0.8333, 0.525], ["C", 0.6667, 1.0, 0.525], ["C", 0.8333, 0.3333, 0.525], ["C", 0.0, 0.6667, 0.525], ["C", 0.0, 0.1667, 0.525], ["Si", 0.1667, 0.5, 0.4841], ["Si", 0.3333, 0.8333, 0.4841], ["Si", 0.1667, 1.0, 0.4841], ["Si", 0.3333, 0.3333, 0.4841], ["Si", 0.5, 0.6667, 0.4841], ["Si", 0.5, 0.1667, 0.4841], ["Si", 0.6667, 0.5, 0.4841], ["Si", 0.8333, 0.8333, 0.4841], ["Si", 0.6667, 1.0, 0.4841], ["Si", 0.8333, 0.3333, 0.4841], ["Si", 0.0, 0.6667, 0.4841], ["Si", 0.0, 0.1667, 0.4841], ["C", 0.1667, 0.6667, 0.4704], ["C", 0.3333, 0.0, 0.4704], ["C", 0.1667, 0.1667, 0.4704], ["C", 0.3333, 0.5, 0.4704], ["C", 0.5, 0.8333, 0.4704], ["C", 0.5, 0.3333, 0.4704], ["C", 0.6667, 0.6667, 0.4704], ["C", 0.8333, 0.0, 0.4704], ["C", 0.6667, 0.1667, 0.4704], ["C", 0.8333, 0.5, 0.4704], ["C", 0.0, 0.8333, 0.4704], ["C", 0.0, 0.3333, 0.4704], ["Si", 0.1667, 0.6667, 0.4296], ["Si", 0.3333, 0.0, 0.4296], ["Si", 0.1667, 0.1667, 0.4296], ["Si", 0.3333, 0.5, 0.4296], ["Si", 0.5, 0.8333, 0.4296], ["Si", 0.5, 0.3333, 0.4296], ["Si", 0.6667, 0.6667, 0.4296], ["Si", 0.8333, 0.0, 0.4296], ["Si", 0.6667, 0.1667, 0.4296], ["Si", 0.8333, 0.5, 0.4296], ["Si", 0.0, 0.8333, 0.4296], ["Si", 0.0, 0.3333, 0.4296], ["C", 1.0, 0.5, 0.4161], ["C", 0.1667, 0.8333, 0.4161], ["C", 0.0, 0.0, 0.4161], ["C", 0.1667, 0.3333, 0.4161], ["C", 0.3333, 0.6667, 0.4161], ["C", 0.3333, 0.1667, 0.4161], ["C", 0.5, 0.5, 0.4161], ["C", 0.6667, 0.8333, 0.4161], ["C", 0.5, 1.0, 0.4161], ["C", 0.6667, 0.3333, 0.4161], ["C", 0.8333, 0.6667, 0.4161], ["C", 0.8333, 0.1667, 0.4161], ["Si", 1.0, 0.5, 0.3751], ["Si", 0.1667, 0.8333, 0.3751], ["Si", 0.0, 0.0, 0.3751], ["Si", 0.1667, 0.3333, 0.3751], ["Si", 0.3333, 0.6667, 0.3751], ["Si", 0.3333, 0.1667, 0.3751], ["Si", 0.5, 0.5, 0.3751], ["Si", 0.6667, 0.8333, 0.3751], ["Si", 0.5, 1.0, 0.3751], ["Si", 0.6667, 0.3333, 0.3751], ["Si", 0.8333, 0.6667, 0.3751], ["Si", 0.8333, 0.1667, 0.3751], ["C", 0.1667, 0.6667, 0.3614], ["C", 0.3333, 0.0, 0.3614], ["C", 0.1667, 0.1667, 0.3614], ["C", 0.3333, 0.5, 0.3614], ["C", 0.5, 0.8333, 0.3614], ["C", 0.5, 0.3333, 0.3614], ["C", 0.6667, 0.6667, 0.3614], ["C", 0.8333, 0.0, 0.3614], ["C", 0.6667, 0.1667, 0.3614], ["C", 0.8333, 0.5, 0.3614], ["C", 0.0, 0.8333, 0.3614], ["C", 0.0, 0.3333, 0.3614], ["H", 0.1667, 0.6667, 0.3383], ["H", 0.3333, 0.0, 0.3383], ["H", 0.1667, 0.1667, 0.3383], ["H", 0.3333, 0.5, 0.3383], ["H", 0.5, 0.8333, 0.3383], ["H", 0.5, 0.3333, 0.3383], ["H", 0.6667, 0.6667, 0.3383], ["H", 0.8333, 0.0, 0.3383], ["H", 0.6667, 0.1667, 0.3383], ["H", 0.8333, 0.5, 0.3383], ["H", 0.0, 0.8333, 0.3383], ["H", 0.0, 0.3333, 0.3383], ["Si", 0.9856, 0.502, 0.9994], ["Si", 0.168, 0.8402, 0.0015], ["Si", 0.9955, 0.0033, 0.0024], ["Si", 0.1746, 0.3366, 0.9981], ["Si", 0.3291, 0.6701, 0.0015], ["Si", 0.3265, 0.1637, 0.0031], ["Si", 0.5038, 0.5129, 0.0012], ["Si", 0.6583, 0.8375, 0.9988], ["Si", 0.4951, 0.0061, 0.0011], ["Si", 0.6592, 0.3483, 0.9995], ["Si", 0.8396, 0.6823, 0.998], ["Si", 0.8241, 0.1661, 0.9972], ["C", 0.1593, 0.6659, 0.013], ["C", 0.3318, 0.0015, 0.0162], ["C", 0.1625, 0.1697, 0.0146], ["C", 0.3326, 0.505, 0.0137], ["C", 0.4957, 0.8379, 0.0141], ["C", 0.4922, 0.3383, 0.0138], ["C", 0.6713, 0.6786, 0.0131], ["C", 0.8258, 0.0027, 0.0131], ["C", 0.6642, 0.1763, 0.0125], ["C", 0.8269, 0.5084, 0.0145], ["C", 0.0015, 0.8398, 0.0148], ["C", 0.9985, 0.3351, 0.0093], ["Si", 0.1654, 0.6662, 0.0544], ["Si", 0.3332, 0.9997, 0.0558], ["Si", 0.1659, 0.1674, 0.0551], ["Si", 0.333, 0.5008, 0.0547], ["Si", 0.4994, 0.8338, 0.0548], ["Si", 0.4994, 0.3344, 0.0547], ["Si", 0.6687, 0.6695, 0.0542], ["Si", 0.831, 0.0001, 0.0542], ["Si", 0.6668, 0.1689, 0.0539], ["Si", 0.832, 0.5019, 0.0546], ["Si", 0.9999, 0.8336, 0.055], ["Si", 0.9995, 0.3331, 0.053], ["C", 0.1667, 0.5, 0.068], ["C", 0.3333, 0.8333, 0.068], ["C", 0.1667, 1.0, 0.068], ["C", 0.3333, 0.3333, 0.068], ["C", 0.5, 0.6667, 0.068], ["C", 0.5, 0.1667, 0.068], ["C", 0.6667, 0.5, 0.068], ["C", 0.8333, 0.8333, 0.068], ["C", 0.6667, 1.0, 0.068], ["C", 0.8333, 0.3333, 0.068], ["C", 0.0, 0.6667, 0.068], ["C", 0.0, 0.1667, 0.068], ["Si", 0.1667, 0.5, 0.109], ["Si", 0.3333, 0.8333, 0.109], ["Si", 0.1667, 1.0, 0.109], ["Si", 0.3333, 0.3333, 0.109], ["Si", 0.5, 0.6667, 0.109], ["Si", 0.5, 0.1667, 0.109], ["Si", 0.6667, 0.5, 0.109], ["Si", 0.8333, 0.8333, 0.109], ["Si", 0.6667, 1.0, 0.109], ["Si", 0.8333, 0.3333, 0.109], ["Si", 0.0, 0.6667, 0.109], ["Si", 0.0, 0.1667, 0.109], ["C", 0.1667, 0.6667, 0.1226], ["C", 0.3333, 0.0, 0.1226], ["C", 0.1667, 0.1667, 0.1226], ["C", 0.3333, 0.5, 0.1226], ["C", 0.5, 0.8333, 0.1226], ["C", 0.5, 0.3333, 0.1226], ["C", 0.6667, 0.6667, 0.1226], ["C", 0.8333, 0.0, 0.1226], ["C", 0.6667, 0.1667, 0.1226], ["C", 0.8333, 0.5, 0.1226], ["C", 0.0, 0.8333, 0.1226], ["C", 0.0, 0.3333, 0.1226], ["Si", 0.1667, 0.6667, 0.1635], ["Si", 0.3333, 0.0, 0.1635], ["Si", 0.1667, 0.1667, 0.1635], ["Si", 0.3333, 0.5, 0.1635], ["Si", 0.5, 0.8333, 0.1635], ["Si", 0.5, 0.3333, 0.1635], ["Si", 0.6667, 0.6667, 0.1635], ["Si", 0.8333, 0.0, 0.1635], ["Si", 0.6667, 0.1667, 0.1635], ["Si", 0.8333, 0.5, 0.1635], ["Si", 0.0, 0.8333, 0.1635], ["Si", 0.0, 0.3333, 0.1635], ["C", 1.0, 0.5, 0.177], ["C", 0.1667, 0.8333, 0.177], ["C", 0.0, 0.0, 0.177], ["C", 0.1667, 0.3333, 0.177], ["C", 0.3333, 0.6667, 0.177], ["C", 0.3333, 0.1667, 0.177], ["C", 0.5, 0.5, 0.177], ["C", 0.6667, 0.8333, 0.177], ["C", 0.5, 1.0, 0.177], ["C", 0.6667, 0.3333, 0.177], ["C", 0.8333, 0.6667, 0.177], ["C", 0.8333, 0.1667, 0.177], ["Si", 1.0, 0.5, 0.2179], ["Si", 0.1667, 0.8333, 0.2179], ["Si", 0.0, 0.0, 0.2179], ["Si", 0.1667, 0.3333, 0.2179], ["Si", 0.3333, 0.6667, 0.2179], ["Si", 0.3333, 0.1667, 0.2179], ["Si", 0.5, 0.5, 0.2179], ["Si", 0.6667, 0.8333, 0.2179], ["Si", 0.5, 1.0, 0.2179], ["Si", 0.6667, 0.3333, 0.2179], ["Si", 0.8333, 0.6667, 0.2179], ["Si", 0.8333, 0.1667, 0.2179], ["C", 0.1667, 0.6667, 0.2316], ["C", 0.3333, 0.0, 0.2316], ["C", 0.1667, 0.1667, 0.2316], ["C", 0.3333, 0.5, 0.2316], ["C", 0.5, 0.8333, 0.2316], ["C", 0.5, 0.3333, 0.2316], ["C", 0.6667, 0.6667, 0.2316], ["C", 0.8333, 0.0, 0.2316], ["C", 0.6667, 0.1667, 0.2316], ["C", 0.8333, 0.5, 0.2316], ["C", 0.0, 0.8333, 0.2316], ["C", 0.0, 0.3333, 0.2316], ["H", 0.1667, 0.6667, 0.2548], ["H", 0.3333, 0.0, 0.2548], ["H", 0.1667, 0.1667, 0.2548], ["H", 0.3333, 0.5, 0.2548], ["H", 0.5, 0.8333, 0.2548], ["H", 0.5, 0.3333, 0.2548], ["H", 0.6667, 0.6667, 0.2548], ["H", 0.8333, 0.0, 0.2548], ["H", 0.6667, 0.1667, 0.2548], ["H", 0.8333, 0.5, 0.2548], ["H", 0.0, 0.8333, 0.2548], ["H", 0.0, 0.3333, 0.2548], ["N", 0.0272, 0.1735, 0.6834], ["Si", 0.0219, 0.692, 0.9501], ["O", 0.9906, 0.9555, 0.7122], ["O", 0.9427, 0.9175, 0.9203], ["N", 0.4603, 0.564, 0.7719], ["Si", 0.8911, 0.2586, 0.931], ["Si", 0.7137, 0.5192, 0.7323], ["O", 0.327, 0.0881, 0.72], ["Si", 0.5631, 0.7265, 0.792], ["O", 0.8372, 0.6763, 0.8125], ["N", 0.6534, 0.83, 0.6303], ["Si", 0.2401, 0.9012, 0.8481], ["Si", 0.1703, 0.0108, 0.6414], ["B", 0.1265, 0.6542, 0.7333], ["N", 0.0784, 0.4093, 0.6648], ["N", 0.8681, 0.4872, 0.832], ["N", 0.9454, 0.9921, 0.8166], ["Si", 0.3415, 0.4816, 0.6431], ["Si", 0.4117, 0.2265, 0.9026], ["B", 0.7361, 0.3097, 0.6569], ["O", 0.4891, 0.794, 0.8695], ["Si", 0.1659, 0.3554, 0.691], ["Si", 0.9249, 0.2334, 0.6645], ["O", 0.8054, 0.2418, 0.8136], ["O", 0.3766, 0.9573, 0.8705], ["N", 0.1869, 0.284, 0.8345], ["O", 0.4361, 0.9185, 0.7186], ["O", 0.5676, 0.0055, 0.8071], ["N", 0.8203, 0.1356, 0.6347], ["O", 0.0046, 0.9189, 0.7652], ["O", 0.0802, 0.6731, 0.9195], ["Si", 0.0598, 0.3428, 0.7527], ["O", 0.0541, 0.4011, 0.928], ["N", 0.0511, 0.4296, 0.8292], ["Si", 0.6507, 0.1392, 0.8286], ["O", 0.1905, 0.019, 0.842], ["O", 0.3835, 0.9879, 0.7691], ["Si", 0.3282, 0.0026, 0.9505], ["Si", 0.0875, 0.0932, 0.8396], ["Si", 0.6508, 0.9803, 0.6448], ["Si", 0.2981, 0.5742, 0.7726], ["Si", 0.0058, 0.8426, 0.7354], ["Si", 0.3266, 0.9518, 0.7364], ["O", 0.3134, 0.127, 0.969], ["O", 0.9448, 0.6714, 0.6745], ["O", 0.0308, 0.0127, 0.6272], ["N", 0.0815, 0.7418, 0.8576], ["B", 0.5519, 0.5747, 0.8422], ["N", 0.7988, 0.2787, 0.6805], ["O", 0.5755, 0.2763, 0.8902], ["B", 0.6047, 0.6897, 0.6438], ["Si", 0.0787, 0.5309, 0.9049], ["O", 0.9406, 0.4693, 0.8832], ["N", 0.7395, 0.8445, 0.7834], ["Si", 0.6228, 0.9917, 0.9467], ["N", 0.1425, 0.8374, 0.631], ["N", 0.4152, 0.3323, 0.9316], ["N", 0.3422, 0.1232, 0.6287], ["O", 0.639, 0.9622, 0.6792], ["Si", 0.5094, 0.6632, 0.9448], ["N", 0.6546, 0.3898, 0.9627], ["O", 0.3382, 0.0606, 0.9177], ["O", 0.0153, 0.5445, 0.6301], ["B", 0.9005, 0.3817, 0.822], ["O", 0.8921, 0.1394, 0.9096], ["N", 0.8723, 0.6725, 0.7248], ["B", 0.4318, 0.0733, 0.6442], ["B", 0.312, 0.356, 0.8536], ["O", 0.2196, 0.3319, 0.9643], ["N", 0.6156, 0.7116, 0.8273], ["O", 0.5117, 0.7342, 0.7144], ["N", 0.1781, 0.8425, 0.9639], ["B", 0.8346, 0.1384, 0.7415], ["O", 0.6599, 0.0754, 0.8601], ["O", 0.7874, 0.3315, 0.9278], ["B", 0.534, 0.4147, 0.9509], ["N", 0.4088, 0.7438, 0.7883], ["N", 0.4263, 0.624, 0.9149], ["N", 0.4828, 0.0032, 0.9637], ["O", 0.7086, 0.0146, 0.7329], ["O", 0.6518, 0.4982, 0.7658], ["O", 0.9855, 0.9984, 0.9673], ["N", 0.344, 0.4682, 0.6801], ["B", 0.0574, 0.0562, 0.6915], ["N", 0.9407, 0.5158, 0.9642], ["N", 0.6238, 0.8337, 0.9604], ["Si", 0.9099, 0.9906, 0.7792], ["B", 0.7749, 0.548, 0.8278], ["Si", 0.988, 0.686, 0.6414], ["B", 0.3126, 0.0779, 0.6903], ["Si", 0.7989, 0.8071, 0.8187], ["O", 0.8674, 0.7939, 0.8599], ["O", 0.6241, 0.6773, 0.6725], ["N", 0.5526, 0.5117, 0.7233], ["N", 0.5106, 0.5508, 0.6288], ["O", 0.0319, 0.5791, 0.7102], ["N", 0.1801, 0.0532, 0.677], ["N", 0.172, 0.5728, 0.7495], ["Si", 0.4079, 0.8982, 0.7948], ["Si", 0.5772, 0.9079, 0.7116], ["O", 0.732, 0.3908, 0.7179], ["N", 0.1526, 0.8092, 0.7352], ["N", 0.9409, 0.1442, 0.7614], ["O", 0.5569, 0.2194, 0.8332], ["N", 0.7943, 0.1398, 0.9601], ["Si", 0.5445, 0.3221, 0.8574], ["B", 0.968, 0.7656, 0.8587], ["O", 0.8447, 0.6669, 0.6256], ["N", 0.1656, 0.3996, 0.7854], ["N", 0.6896, 0.3382, 0.6334], ["N", 0.4061, 0.5164, 0.855], ["B", 0.7917, 0.4145, 0.9503], ["B", 0.5387, 0.5178, 0.7548], ["Si", 0.5256, 0.9527, 0.8786], ["O", 0.2279, 0.3284, 0.627], ["N", 0.3699, 0.275, 0.8696], ["B", 0.9496, 0.6381, 0.7026], ["O", 0.2828, 0.8592, 0.8181], ["N", 0.5095, 0.006, 0.6311], ["O", 0.4214, 0.0768, 0.674], ["B", 0.9327, 0.8817, 0.9489], ["O", 0.1722, 0.3529, 0.7259], ["O", 0.0258, 0.0743, 0.8724], ["B", 0.264, 0.2903, 0.9396], ["Si", 0.5046, 0.5941, 0.6983], ["Si", 0.378, 0.6265, 0.8797], ["N", 0.6322, 0.4944, 0.8429], ["Si", 0.0405, 0.5499, 0.8539], ["B", 0.1289, 0.5207, 0.6435], ["N", 0.2016, 0.5845, 0.8782], ["B", 0.1355, 0.3704, 0.8163], ["Si", 0.0059, 0.081, 0.9059], ["N", 0.2722, 0.5948, 0.6314], ["N", 0.527, 0.5354, 0.9645], ["B", 0.8126, 0.3262, 0.7113], ["N", 0.8874, 0.2883, 0.7327], ["O", 0.5815, 0.9832, 0.9128], ["O", 0.1621, 0.1948, 0.9206], ["N", 0.8855, 0.7328, 0.9597]]}, "structure_after_r2scan": {"lattice_angstrom": [[9.228, 5.328, 0.0], [-9.228, 5.328, 0.0], [0.0, 0.0, 46.21]], "sites_fractional": [["Si", 0.0014, 0.502, 0.5917], ["Si", 0.1671, 0.8339, 0.5925], ["Si", 0.0044, 0.9991, 0.5917], ["Si", 0.1806, 0.3288, 0.5925], ["Si", 0.3242, 0.6543, 0.5943], ["Si", 0.3413, 0.1612, 0.5927], ["Si", 0.5053, 0.5061, 0.5924], ["Si", 0.6657, 0.8292, 0.5927], ["Si", 0.5015, 0.9966, 0.5931], ["Si", 0.6721, 0.3317, 0.5965], ["Si", 0.8359, 0.6663, 0.5903], ["Si", 0.8346, 0.1604, 0.5965], ["C", 0.1668, 0.6663, 0.5794], ["C", 0.3363, 0.9948, 0.5783], ["C", 0.1723, 0.1625, 0.5784], ["C", 0.3356, 0.4985, 0.5779], ["C", 0.4959, 0.8261, 0.5804], ["C", 0.5057, 0.3348, 0.5815], ["C", 0.6711, 0.6677, 0.5784], ["C", 0.8351, 0.9983, 0.5802], ["C", 0.6711, 0.1654, 0.5806], ["C", 0.8342, 0.4966, 0.5793], ["C", 0.0017, 0.8328, 0.5778], ["C", 0.0052, 0.3316, 0.5835], ["Si", 0.1674, 0.6674, 0.5384], ["Si", 0.3337, 0.9986, 0.5382], ["Si", 0.1682, 0.1661, 0.5382], ["Si", 0.3338, 0.5, 0.5381], ["Si", 0.4982, 0.8314, 0.5391], ["Si", 0.5011, 0.3334, 0.5395], ["Si", 0.6673, 0.6671, 0.538], ["Si", 0.8332, 0.9997, 0.539], ["Si", 0.6678, 0.1667, 0.5395], ["Si", 0.8329, 0.4985, 0.5384], ["Si", 0.0004, 0.8337, 0.5378], ["Si", 0.0003, 0.3325, 0.5395], ["C", 0.1667, 0.5, 0.525], ["C", 0.3333, 0.8333, 0.525], ["C", 0.1667, 1.0, 0.525], ["C", 0.3333, 0.3333, 0.525], ["C", 0.5, 0.6667, 0.525], ["C", 0.5, 0.1667, 0.525], ["C", 0.6667, 0.5, 0.525], ["C", 0.8333, 0.8333, 0.525], ["C", 0.6667, 1.0, 0.525], ["C", 0.8333, 0.3333, 0.525], ["C", 0.0, 0.6667, 0.525], ["C", 0.0, 0.1667, 0.525], ["Si", 0.1667, 0.5, 0.4841], ["Si", 0.3333, 0.8333, 0.4841], ["Si", 0.1667, 1.0, 0.4841], ["Si", 0.3333, 0.3333, 0.4841], ["Si", 0.5, 0.6667, 0.4841], ["Si", 0.5, 0.1667, 0.4841], ["Si", 0.6667, 0.5, 0.4841], ["Si", 0.8333, 0.8333, 0.4841], ["Si", 0.6667, 1.0, 0.4841], ["Si", 0.8333, 0.3333, 0.4841], ["Si", 0.0, 0.6667, 0.4841], ["Si", 0.0, 0.1667, 0.4841], ["C", 0.1667, 0.6667, 0.4704], ["C", 0.3333, 0.0, 0.4704], ["C", 0.1667, 0.1667, 0.4704], ["C", 0.3333, 0.5, 0.4704], ["C", 0.5, 0.8333, 0.4704], ["C", 0.5, 0.3333, 0.4704], ["C", 0.6667, 0.6667, 0.4704], ["C", 0.8333, 0.0, 0.4704], ["C", 0.6667, 0.1667, 0.4704], ["C", 0.8333, 0.5, 0.4704], ["C", 0.0, 0.8333, 0.4704], ["C", 0.0, 0.3333, 0.4704], ["Si", 0.1667, 0.6667, 0.4296], ["Si", 0.3333, 0.0, 0.4296], ["Si", 0.1667, 0.1667, 0.4296], ["Si", 0.3333, 0.5, 0.4296], ["Si", 0.5, 0.8333, 0.4296], ["Si", 0.5, 0.3333, 0.4296], ["Si", 0.6667, 0.6667, 0.4296], ["Si", 0.8333, 0.0, 0.4296], ["Si", 0.6667, 0.1667, 0.4296], ["Si", 0.8333, 0.5, 0.4296], ["Si", 0.0, 0.8333, 0.4296], ["Si", 0.0, 0.3333, 0.4296], ["C", 1.0, 0.5, 0.4161], ["C", 0.1667, 0.8333, 0.4161], ["C", 0.0, 0.0, 0.4161], ["C", 0.1667, 0.3333, 0.4161], ["C", 0.3333, 0.6667, 0.4161], ["C", 0.3333, 0.1667, 0.4161], ["C", 0.5, 0.5, 0.4161], ["C", 0.6667, 0.8333, 0.4161], ["C", 0.5, 1.0, 0.4161], ["C", 0.6667, 0.3333, 0.4161], ["C", 0.8333, 0.6667, 0.4161], ["C", 0.8333, 0.1667, 0.4161], ["Si", 1.0, 0.5, 0.3751], ["Si", 0.1667, 0.8333, 0.3751], ["Si", 0.0, 0.0, 0.3751], ["Si", 0.1667, 0.3333, 0.3751], ["Si", 0.3333, 0.6667, 0.3751], ["Si", 0.3333, 0.1667, 0.3751], ["Si", 0.5, 0.5, 0.3751], ["Si", 0.6667, 0.8333, 0.3751], ["Si", 0.5, 1.0, 0.3751], ["Si", 0.6667, 0.3333, 0.3751], ["Si", 0.8333, 0.6667, 0.3751], ["Si", 0.8333, 0.1667, 0.3751], ["C", 0.1667, 0.6667, 0.3614], ["C", 0.3333, 0.0, 0.3614], ["C", 0.1667, 0.1667, 0.3614], ["C", 0.3333, 0.5, 0.3614], ["C", 0.5, 0.8333, 0.3614], ["C", 0.5, 0.3333, 0.3614], ["C", 0.6667, 0.6667, 0.3614], ["C", 0.8333, 0.0, 0.3614], ["C", 0.6667, 0.1667, 0.3614], ["C", 0.8333, 0.5, 0.3614], ["C", 0.0, 0.8333, 0.3614], ["C", 0.0, 0.3333, 0.3614], ["H", 0.1667, 0.6667, 0.3383], ["H", 0.3333, 0.0, 0.3383], ["H", 0.1667, 0.1667, 0.3383], ["H", 0.3333, 0.5, 0.3383], ["H", 0.5, 0.8333, 0.3383], ["H", 0.5, 0.3333, 0.3383], ["H", 0.6667, 0.6667, 0.3383], ["H", 0.8333, 0.0, 0.3383], ["H", 0.6667, 0.1667, 0.3383], ["H", 0.8333, 0.5, 0.3383], ["H", 0.0, 0.8333, 0.3383], ["H", 0.0, 0.3333, 0.3383], ["Si", 0.9859, 0.4984, 0.9992], ["Si", 0.1678, 0.8375, 0.0011], ["Si", 0.9953, 0.0003, 0.0019], ["Si", 0.1748, 0.3326, 0.9975], ["Si", 0.3297, 0.6682, 0.003], ["Si", 0.3264, 0.1604, 0.0025], ["Si", 0.5046, 0.5091, 0.0006], ["Si", 0.6587, 0.8338, 0.9985], ["Si", 0.4958, 0.0043, 0.0008], ["Si", 0.6599, 0.345, 0.9993], ["Si", 0.8397, 0.6782, 0.9974], ["Si", 0.8245, 0.1628, 0.9969], ["C", 0.1587, 0.6638, 0.013], ["C", 0.332, 0.999, 0.016], ["C", 0.1627, 0.1667, 0.0142], ["C", 0.3332, 0.5019, 0.0133], ["C", 0.4973, 0.8369, 0.0141], ["C", 0.4922, 0.3349, 0.0136], ["C", 0.6709, 0.6748, 0.0128], ["C", 0.8262, 0.0001, 0.013], ["C", 0.6651, 0.1738, 0.0124], ["C", 0.8274, 0.5053, 0.0145], ["C", 0.0012, 0.837, 0.0145], ["C", 0.9995, 0.3325, 0.0091], ["Si", 0.1651, 0.6657, 0.0545], ["Si", 0.3331, 0.9994, 0.0556], ["Si", 0.1657, 0.1668, 0.0547], ["Si", 0.333, 0.5002, 0.0545], ["Si", 0.4995, 0.8337, 0.0548], ["Si", 0.4992, 0.3337, 0.0545], ["Si", 0.6689, 0.6689, 0.054], ["Si", 0.831, 0.9995, 0.054], ["Si", 0.6668, 0.1685, 0.0537], ["Si", 0.8319, 0.5013, 0.0545], ["Si", 0.9999, 0.8333, 0.0547], ["Si", 0.9996, 0.3324, 0.0528], ["C", 0.1667, 0.5, 0.068], ["C", 0.3333, 0.8333, 0.068], ["C", 0.1667, 1.0, 0.068], ["C", 0.3333, 0.3333, 0.068], ["C", 0.5, 0.6667, 0.068], ["C", 0.5, 0.1667, 0.068], ["C", 0.6667, 0.5, 0.068], ["C", 0.8333, 0.8333, 0.068], ["C", 0.6667, 1.0, 0.068], ["C", 0.8333, 0.3333, 0.068], ["C", 0.0, 0.6667, 0.068], ["C", 0.0, 0.1667, 0.068], ["Si", 0.1667, 0.5, 0.109], ["Si", 0.3333, 0.8333, 0.109], ["Si", 0.1667, 1.0, 0.109], ["Si", 0.3333, 0.3333, 0.109], ["Si", 0.5, 0.6667, 0.109], ["Si", 0.5, 0.1667, 0.109], ["Si", 0.6667, 0.5, 0.109], ["Si", 0.8333, 0.8333, 0.109], ["Si", 0.6667, 1.0, 0.109], ["Si", 0.8333, 0.3333, 0.109], ["Si", 0.0, 0.6667, 0.109], ["Si", 0.0, 0.1667, 0.109], ["C", 0.1667, 0.6667, 0.1226], ["C", 0.3333, 0.0, 0.1226], ["C", 0.1667, 0.1667, 0.1226], ["C", 0.3333, 0.5, 0.1226], ["C", 0.5, 0.8333, 0.1226], ["C", 0.5, 0.3333, 0.1226], ["C", 0.6667, 0.6667, 0.1226], ["C", 0.8333, 0.0, 0.1226], ["C", 0.6667, 0.1667, 0.1226], ["C", 0.8333, 0.5, 0.1226], ["C", 0.0, 0.8333, 0.1226], ["C", 0.0, 0.3333, 0.1226], ["Si", 0.1667, 0.6667, 0.1635], ["Si", 0.3333, 0.0, 0.1635], ["Si", 0.1667, 0.1667, 0.1635], ["Si", 0.3333, 0.5, 0.1635], ["Si", 0.5, 0.8333, 0.1635], ["Si", 0.5, 0.3333, 0.1635], ["Si", 0.6667, 0.6667, 0.1635], ["Si", 0.8333, 0.0, 0.1635], ["Si", 0.6667, 0.1667, 0.1635], ["Si", 0.8333, 0.5, 0.1635], ["Si", 0.0, 0.8333, 0.1635], ["Si", 0.0, 0.3333, 0.1635], ["C", 1.0, 0.5, 0.177], ["C", 0.1667, 0.8333, 0.177], ["C", 0.0, 0.0, 0.177], ["C", 0.1667, 0.3333, 0.177], ["C", 0.3333, 0.6667, 0.177], ["C", 0.3333, 0.1667, 0.177], ["C", 0.5, 0.5, 0.177], ["C", 0.6667, 0.8333, 0.177], ["C", 0.5, 1.0, 0.177], ["C", 0.6667, 0.3333, 0.177], ["C", 0.8333, 0.6667, 0.177], ["C", 0.8333, 0.1667, 0.177], ["Si", 1.0, 0.5, 0.2179], ["Si", 0.1667, 0.8333, 0.2179], ["Si", 0.0, 0.0, 0.2179], ["Si", 0.1667, 0.3333, 0.2179], ["Si", 0.3333, 0.6667, 0.2179], ["Si", 0.3333, 0.1667, 0.2179], ["Si", 0.5, 0.5, 0.2179], ["Si", 0.6667, 0.8333, 0.2179], ["Si", 0.5, 1.0, 0.2179], ["Si", 0.6667, 0.3333, 0.2179], ["Si", 0.8333, 0.6667, 0.2179], ["Si", 0.8333, 0.1667, 0.2179], ["C", 0.1667, 0.6667, 0.2316], ["C", 0.3333, 0.0, 0.2316], ["C", 0.1667, 0.1667, 0.2316], ["C", 0.3333, 0.5, 0.2316], ["C", 0.5, 0.8333, 0.2316], ["C", 0.5, 0.3333, 0.2316], ["C", 0.6667, 0.6667, 0.2316], ["C", 0.8333, 0.0, 0.2316], ["C", 0.6667, 0.1667, 0.2316], ["C", 0.8333, 0.5, 0.2316], ["C", 0.0, 0.8333, 0.2316], ["C", 0.0, 0.3333, 0.2316], ["H", 0.1667, 0.6667, 0.2548], ["H", 0.3333, 0.0, 0.2548], ["H", 0.1667, 0.1667, 0.2548], ["H", 0.3333, 0.5, 0.2548], ["H", 0.5, 0.8333, 0.2548], ["H", 0.5, 0.3333, 0.2548], ["H", 0.6667, 0.6667, 0.2548], ["H", 0.8333, 0.0, 0.2548], ["H", 0.6667, 0.1667, 0.2548], ["H", 0.8333, 0.5, 0.2548], ["H", 0.0, 0.8333, 0.2548], ["H", 0.0, 0.3333, 0.2548], ["N", 0.0277, 0.166, 0.6824], ["Si", 0.0232, 0.6858, 0.9494], ["O", 0.986, 0.9437, 0.7116], ["O", 0.9447, 0.912, 0.9198], ["N", 0.4593, 0.5536, 0.7711], ["Si", 0.8903, 0.2507, 0.9305], ["Si", 0.7128, 0.5081, 0.7326], ["O", 0.3238, 0.0753, 0.7202], ["Si", 0.5645, 0.7157, 0.7917], ["O", 0.839, 0.6641, 0.8116], ["N", 0.6529, 0.8262, 0.6302], ["Si", 0.2412, 0.8913, 0.848], ["Si", 0.1704, 0.0073, 0.6418], ["B", 0.1239, 0.641, 0.7332], ["N", 0.0792, 0.4029, 0.6642], ["N", 0.8726, 0.4785, 0.831], ["N", 0.9468, 0.9809, 0.8161], ["Si", 0.3409, 0.4785, 0.6432], ["Si", 0.4133, 0.218, 0.9023], ["B", 0.7352, 0.306, 0.6571], ["O", 0.4902, 0.7829, 0.8689], ["Si", 0.1662, 0.3475, 0.6909], ["Si", 0.9241, 0.2272, 0.6647], ["O", 0.8084, 0.2296, 0.8139], ["O", 0.3783, 0.9474, 0.8703], ["N", 0.1891, 0.2731, 0.8341], ["O", 0.4336, 0.908, 0.7183], ["O", 0.5698, 0.9967, 0.8065], ["N", 0.8196, 0.1306, 0.6344], ["O", 0.0077, 0.9113, 0.7646], ["O", 0.0791, 0.6642, 0.9188], ["Si", 0.0585, 0.332, 0.7524], ["O", 0.0538, 0.393, 0.9278], ["N", 0.0543, 0.4202, 0.8287], ["Si", 0.6527, 0.1277, 0.8287], ["O", 0.1936, 0.0102, 0.8415], ["O", 0.3814, 0.9757, 0.7692], ["Si", 0.3281, 0.9965, 0.9502], ["Si", 0.0887, 0.0819, 0.8393], ["Si", 0.6505, 0.9762, 0.6452], ["Si", 0.2998, 0.5655, 0.7722], ["Si", 0.004, 0.8323, 0.7351], ["Si", 0.3238, 0.9388, 0.7367], ["O", 0.3115, 0.1204, 0.9685], ["O", 0.9515, 0.6669, 0.6747], ["O", 0.033, 0.0111, 0.6269], ["N", 0.0825, 0.7323, 0.8569], ["B", 0.5541, 0.5636, 0.8421], ["N", 0.7984, 0.2729, 0.6803], ["O", 0.5774, 0.2656, 0.8902], ["B", 0.6053, 0.6855, 0.6438], ["Si", 0.0782, 0.5213, 0.9045], ["O", 0.9408, 0.4589, 0.8824], ["N", 0.7411, 0.8324, 0.7827], ["Si", 0.6216, 0.9851, 0.9465], ["N", 0.1416, 0.8339, 0.6306], ["N", 0.4157, 0.3251, 0.931], ["N", 0.3419, 0.1193, 0.6286], ["O", 0.6367, 0.9548, 0.6793], ["Si", 0.5127, 0.6573, 0.9438], ["N", 0.6566, 0.3872, 0.9625], ["O", 0.3373, 0.052, 0.9173], ["O", 0.0147, 0.5407, 0.6297], ["B", 0.9022, 0.3693, 0.822], ["O", 0.8923, 0.1331, 0.9088], ["N", 0.8704, 0.6618, 0.7244], ["B", 0.4316, 0.069, 0.6444], ["B", 0.3136, 0.345, 0.8535], ["O", 0.2214, 0.3281, 0.9638], ["N", 0.617, 0.6983, 0.8265], ["O", 0.5127, 0.726, 0.714], ["N", 0.1793, 0.8356, 0.9634], ["B", 0.8346, 0.1284, 0.7416], ["O", 0.6616, 0.0628, 0.8599], ["O", 0.7888, 0.3262, 0.9276], ["B", 0.5337, 0.408, 0.9503], ["N", 0.4117, 0.7357, 0.7873], ["N", 0.4242, 0.6126, 0.9144], ["N", 0.4835, 0.9995, 0.9633], ["O", 0.7081, 0.0049, 0.7329], ["O", 0.65, 0.4853, 0.7657], ["O", 0.9837, 0.9925, 0.9668], ["N", 0.3446, 0.4633, 0.6799], ["B", 0.0555, 0.0477, 0.6917], ["N", 0.9424, 0.511, 0.9639], ["N", 0.621, 0.8268, 0.9602], ["Si", 0.9106, 0.98, 0.779], ["B", 0.7761, 0.5372, 0.8273], ["Si", 0.9888, 0.6826, 0.6418], ["B", 0.31, 0.0673, 0.6908], ["Si", 0.801, 0.7954, 0.8183], ["O", 0.8674, 0.7831, 0.8591], ["O", 0.6256, 0.67, 0.6722], ["N", 0.5532, 0.5012, 0.7228], ["N", 0.5092, 0.5489, 0.6283], ["O", 0.0267, 0.5637, 0.7104], ["N", 0.1796, 0.047, 0.6772], ["N", 0.1721, 0.5604, 0.7489], ["Si", 0.4093, 0.8883, 0.7949], ["Si", 0.5765, 0.8996, 0.7121], ["O", 0.73, 0.3796, 0.718], ["N", 0.15, 0.7963, 0.7343], ["N", 0.9418, 0.1341, 0.7611], ["O", 0.5615, 0.2102, 0.8332], ["N", 0.7935, 0.1331, 0.9596], ["Si", 0.5472, 0.3119, 0.8575], ["B", 0.969, 0.7559, 0.8586], ["O", 0.8461, 0.6639, 0.6257], ["N", 0.1658, 0.3903, 0.7852], ["N", 0.6905, 0.3342, 0.6331], ["N", 0.4072, 0.5059, 0.8546], ["B", 0.7928, 0.4096, 0.95], ["B", 0.5375, 0.5056, 0.7546], ["Si", 0.5261, 0.9412, 0.8784], ["O", 0.2309, 0.3263, 0.6263], ["N", 0.372, 0.2642, 0.8691], ["B", 0.9494, 0.6279, 0.7029], ["O", 0.2846, 0.8473, 0.8183], ["N", 0.5097, 0.0025, 0.6308], ["O", 0.4194, 0.069, 0.6739], ["B", 0.9335, 0.876, 0.9485], ["O", 0.1716, 0.3404, 0.7256], ["O", 0.0277, 0.0649, 0.872], ["B", 0.2651, 0.2856, 0.939], ["Si", 0.5068, 0.5864, 0.6983], ["Si", 0.3782, 0.6158, 0.879], ["N", 0.6348, 0.4833, 0.8428], ["Si", 0.0426, 0.5421, 0.8535], ["B", 0.1291, 0.5167, 0.6438], ["N", 0.2014, 0.5733, 0.8777], ["B", 0.1385, 0.3589, 0.8164], ["Si", 0.0069, 0.0753, 0.9054], ["N", 0.2709, 0.5905, 0.631], ["N", 0.5265, 0.5291, 0.9638], ["B", 0.8123, 0.3175, 0.7116], ["N", 0.8873, 0.2777, 0.7324], ["O", 0.5811, 0.9725, 0.9126], ["O", 0.1621, 0.1898, 0.9202], ["N", 0.8869, 0.7273, 0.959]]}, "definitions": "The barrier for holes is the channel's valence edge less the insulator's, and that for electrons is the insulator's conduction edge less the channel's. By our own rule, the glass's valence edge passes over one filled level for every 20 anions, which in oxides usually puts it 0.2 to 0.7 eV under the highest, and with nitrogen can put it further. Its conduction edge passes over up to as many empty levels that are spread over fewer than ten atoms.", "run_times": ["r²SCAN and HSE06 on the channel's crystal (8 atoms): 8 s on 16 vCPUs (Intel Xeon).", "melt, quench and vibrations of the glass with PET-MAD, 6 runs (134 atoms): 2,565 to 3,136 s each on 4 vCPUs (AMD EPYC).", "r²SCAN relaxation of the glass in the DFT code, 6 runs (134 atoms): 119 to 272 s each on 16 vCPUs (AMD EPYC).", "levels of the glass in the DFT code, once with HSE06 and twice with dielectric-dependent PBE0, 6 runs (134 atoms): 158 to 208 s each on 16 vCPUs (AMD EPYC).", "melt and quench of the insulator on the channel with PET-MAD, 10 runs (307 atoms): 1,135 to 2,115 s each on 16 vCPUs (AMD EPYC, Intel Xeon).", "r²SCAN relaxation of the stack in the DFT code, 10 runs (403 atoms): 185 to 526 s each on 16 vCPUs (AMD EPYC, Intel Xeon)."]}